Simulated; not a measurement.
{"formula": "TiTa2Be9", "space_group": "R-3m", "property": "plasma frequency and Fermi velocity", "method": {"name": "r²SCAN", "program": "The DFT code and BoltzTraP2 26.3.1", "known_error": "In our tests on 28 metals, its plasma frequencies missed the measured ones by 13% in the median and were mostly too high, most of all in the magnets Fe and FeSn, at 1.7 and 2.6 times the measured."}, "notes": ["BoltzTraP2 interpolated the bands from 4616 irreducible k-points. The sums over the Fermi surface are at 300 K, without spin–orbit coupling. The plasma frequency is Drude's, unscreened. All electrons are taken to have one mean free path λ, which isn't calculated. Correlations that make electrons heavier are left out.", "These are the figures of the magnetic order that is given, and can change much with that order."], "caution": "The crystal's structure or ground state is in some doubt; see the notes after the results.", "values": {"plasma_frequency_eV": 2.98, "rms_fermi_velocity_1e5_m_per_s": 3.27, "resistivity_times_mean_free_path_1e-16_ohm_m2": 20.1, "lowest_plasma_frequency_eV": 2.65, "highest_plasma_frequency_eV": 3.13, "resistivity_times_mean_free_path_along_best_axis_1e-16_ohm_m2": 18.3, "resistivity_times_mean_free_path_along_worst_axis_1e-16_ohm_m2": 25.1}, "structure": {"cell": {"a": 4.544, "c": 20.997}, "sites": [["Ti", "3a", 0, 0, 0], ["Ta", "6c", 0, 0, 0.1412], ["Be", "3b", 0, 0, 0.5], ["Be", "6c", 0, 0, 0.335], ["Be", "18h", 0.1633, 0.8367, 0.2511]], "relaxed_in": "r²SCAN", "starting_structure": "a calculated one from the Open Quantum Materials Database"}, "ground_state": {"method": "r²SCAN", "program": "dft", "energy_above_hull_meV_per_atom": 14, "magnetic_order": "antiferromagnetic", "kind_of_order_is_decided_in_this_method": false}, "notes_on_the_results": {"notes": ["The plasma frequency is 3.13 eV in the ab plane and 2.65 along c, with a root mean square of 2.98. On their own k-mesh, these sums have 0.33 states per eV and atom at the Fermi level.", "The resistivity times λ is 18.3 × 10⁻¹⁶ Ω m² in the ab plane and 25.1 along c, with a harmonic mean of 20.1.", "The remaining notes are on the crystal's structure and ground state.", "The magnetic order is undecided, since the lowest states are too close to rank with confidence. DFT often gives a metal weak moments that the real one lacks, so this one's may not be real."]}, "run_times": {"this_property": ["r²SCAN single point with band energies, 17 runs (24 atoms, 432 k-points, spin-polarised): from 28 s to 3.0 min (both of those: bands at 659 k-points) on 16 vCPUs, summing to 15 min.", "BoltzTraP2, band interpolation and Boltzmann transport, 4 runs (24 atoms, 16 bands): from 7 s (86 irreducible k-points) to 22 s (1,886 irreducible k-points) on 4 vCPUs (AMD EPYC), summing to 45 s.", "BoltzTraP2, band interpolation and Boltzmann transport (24 atoms, 16 bands, 4,616 irreducible k-points): 52 s on 32 vCPUs (AMD EPYC).", "Together these used 4.5 vCPU-hours."]}}